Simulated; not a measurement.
{"formula": "CaMg30ZnO32", "space_group": "P4/mmm", "property": "electric field gradients and quadrupole couplings", "method": {"name": "r²SCAN", "program": "dft", "known_error": "In our tests on 74 crystals, 83 quadrupole couplings of various elements lay typically 10% from the measured ones, and within 25% four times in five, though small ones can be far off."}, "notes": ["The gradients are for atoms at rest. Vzz is the tensor's principal value of largest size. A coupling is the size of eQVzz/h, for the isotope's tabulated quadrupole moment Q (Stone, IAEA, INDC(NDS)-0833, 2021). A site's number counts its element's sites in the structure's order.", "The remaining notes are on the crystal's structure and ground state.", "The gap in r²SCAN is typically 20 to 30% too narrow, by our tests."], "caution": "Some of these results are doubtful; see the notes after them.", "values": {"sites": {"Ca": {"Vzz_1e21_V_per_m2": 0.059, "asymmetry": 0.0, "isotope": "43Ca", "quadrupole_coupling_size_MHz": 0.058, "highest_NQR_line_MHz": 0.012}, "Mg1": {"Vzz_1e21_V_per_m2": -1.85, "asymmetry": 0.0, "isotope": "25Mg", "quadrupole_coupling_size_MHz": 8.91, "highest_NQR_line_MHz": 2.67}, "Mg2": {"Vzz_1e21_V_per_m2": -0.194, "asymmetry": 0.0, "isotope": "25Mg", "quadrupole_coupling_size_MHz": 0.932, "highest_NQR_line_MHz": 0.28}, "Mg3": {"Vzz_1e21_V_per_m2": 0.28, "asymmetry": 0.09, "isotope": "25Mg", "quadrupole_coupling_size_MHz": 1.33, "highest_NQR_line_MHz": 0.398}, "Mg4": {"Vzz_1e21_V_per_m2": -1.82, "asymmetry": 0.1, "isotope": "25Mg", "quadrupole_coupling_size_MHz": 8.74, "highest_NQR_line_MHz": 2.62}, "Mg5": {"Vzz_1e21_V_per_m2": 0.24, "asymmetry": 0.73, "isotope": "25Mg", "quadrupole_coupling_size_MHz": 1.18, "highest_NQR_line_MHz": 0.326}, "Mg6": {"Vzz_1e21_V_per_m2": 0.065, "asymmetry": 0.77, "isotope": "25Mg", "quadrupole_coupling_size_MHz": 0.31, "highest_NQR_line_MHz": 0.085}, "Mg7": {"Vzz_1e21_V_per_m2": -0.192, "asymmetry": 0.64, "isotope": "25Mg", "quadrupole_coupling_size_MHz": 0.925, "highest_NQR_line_MHz": 0.26}, "Mg8": {"Vzz_1e21_V_per_m2": 0.04, "asymmetry": 0.18, "isotope": "25Mg", "quadrupole_coupling_size_MHz": 0.192, "highest_NQR_line_MHz": 0.057}, "Zn": {"Vzz_1e21_V_per_m2": 0.94, "asymmetry": 0.0, "Vzz_axis": "along c (towards a neighbouring O)", "isotope": "67Zn", "quadrupole_coupling_size_MHz": 2.78, "highest_NQR_line_MHz": 0.835}, "O1": {"Vzz_1e21_V_per_m2": -2.61, "asymmetry": 0.0, "isotope": "17O", "quadrupole_coupling_size_MHz": 1.62, "highest_NQR_line_MHz": 0.485}, "O2": {"Vzz_1e21_V_per_m2": 1.54, "asymmetry": 0.0, "isotope": "17O", "quadrupole_coupling_size_MHz": 0.954, "highest_NQR_line_MHz": 0.286}, "O3": {"Vzz_1e21_V_per_m2": 0.39, "asymmetry": 0.25, "isotope": "17O", "quadrupole_coupling_size_MHz": 0.243, "highest_NQR_line_MHz": 0.072}, "O4": {"Vzz_1e21_V_per_m2": -2.61, "asymmetry": 0.01, "isotope": "17O", "quadrupole_coupling_size_MHz": 1.62, "highest_NQR_line_MHz": 0.485}, "O5": {"Vzz_1e21_V_per_m2": 0.41, "asymmetry": 0.28, "isotope": "17O", "quadrupole_coupling_size_MHz": 0.253, "highest_NQR_line_MHz": 0.075}, "O6": {"Vzz_1e21_V_per_m2": 1.67, "asymmetry": 0.35, "isotope": "17O", "quadrupole_coupling_size_MHz": 1.03, "highest_NQR_line_MHz": 0.303}, "O7": {"Vzz_1e21_V_per_m2": -0.146, "asymmetry": 0.31, "isotope": "17O", "quadrupole_coupling_size_MHz": 0.091, "highest_NQR_line_MHz": 0.027}, "O8": {"Vzz_1e21_V_per_m2": 0.067, "asymmetry": 0.98, "isotope": "17O", "quadrupole_coupling_size_MHz": 0.042, "highest_NQR_line_MHz": 0.011}}}, "structure": {"cell": {"a": 8.459, "c": 8.461}, "sites": [["Ca", "1a", 0, 0, 0], ["Mg", "1b", 0, 0, 0.5], ["Mg", "1d", 0.5, 0.5, 0.5], ["Mg", "2e", 0, 0.5, 0.5], ["Mg", "2f", 0, 0.5, 0], ["Mg", "4j", 0.2531, 0.2531, 0], ["Mg", "4k", 0.2504, 0.2504, 0.5], ["Mg", "8s", 0.2531, 0, 0.253], ["Mg", "8t", 0.2504, 0.5, 0.2503], ["Zn", "1c", 0.5, 0.5, 0], ["O", "2g", 0, 0, 0.2626], ["O", "2h", 0.5, 0.5, 0.2537], ["O", "4i", 0, 0.5, 0.2523], ["O", "4l", 0.2625, 0, 0], ["O", "4m", 0.2521, 0, 0.5], ["O", "4n", 0.2494, 0.5, 0], ["O", "4o", 0.2504, 0.5, 0.5], ["O", "8r", 0.2502, 0.2502, 0.2497]], "relaxed_in": "r²SCAN", "starting_structure": "a calculated one from the Materials Project"}, "ground_state": {"method": "r²SCAN", "program": "dft", "energy_above_hull_meV_per_atom": 19, "magnetic_order": "none"}, "notes_on_the_results": {"notes": ["Where the asymmetry is near 1, Vzz's sign and axis say little."]}, "run_times": {"this_property": ["r²SCAN single point with electric field gradients (64 atoms, 5×5×5 k-mesh): 29 s on 16 vCPUs (Intel Xeon)."]}}